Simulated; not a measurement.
{"formula": "La2Ni3Si", "space_group": "Fmmm", "property": "electric field gradients and quadrupole couplings", "method": {"name": "r²SCAN", "program": "our DFT code", "known_error": "In our tests on 74 crystals, 83 quadrupole couplings of various elements lay typically 10% from the measured ones, and within 25% four times in five, though small ones can be far off."}, "notes": ["The gradients are for atoms at rest. Vzz is the tensor's principal value of largest size. A coupling is the size of eQVzz/h, for the isotope's tabulated quadrupole moment Q (Stone, IAEA, INDC(NDS)-0833, 2021). A site's number counts its element's sites in the structure's order."], "caution": "Some of these results are doubtful; see the notes after them.", "structure": {"cell": {"a": 8.148, "b": 8.296, "c": 14.055}, "sites": [["La", "8f", 0.25, 0.25, 0.25], ["La", "8h", 0, 0.2428, 0], ["Ni", "8i", 0, 0, 0.1698], ["Ni", "16n", 0.2445, 0, 0.4152], ["Si", "8i", 0, 0, 0.334]], "relaxed_in": "r²SCAN", "starting_structure": "a calculated one from the Alexandria database"}, "values": {"sites": {"La1": {"Vzz_1e21_V_per_m2": -9.57, "asymmetry": 0.6, "Vzz_axis": "along b", "isotope": "139La", "quadrupole_coupling_size_MHz": 47.7, "highest_NQR_line_MHz": 9.82}, "La2": {"Vzz_1e21_V_per_m2": -12.6, "asymmetry": 0.49, "Vzz_axis": "along b", "isotope": "139La", "quadrupole_coupling_size_MHz": 63.0, "highest_NQR_line_MHz": 13.2}, "Ni1": {"Vzz_1e21_V_per_m2": 3.74, "asymmetry": 0.5, "isotope": "61Ni", "quadrupole_coupling_size_MHz": 14.7, "highest_NQR_line_MHz": 7.64}, "Ni2": {"Vzz_1e21_V_per_m2": 3.6, "asymmetry": 0.66, "isotope": "61Ni", "quadrupole_coupling_size_MHz": 14.1, "highest_NQR_line_MHz": 7.54}, "Si": {"Vzz_1e21_V_per_m2": 1.61, "asymmetry": 0.35}}}, "ground_state": {"method": "r²SCAN", "program": "our DFT code", "energy_above_hull_meV_per_atom": 75, "magnetic_order": "none"}, "notes_on_the_results": {"notes": ["The gradient at Ni1 and Ni2 is less sure than the known error says. In our repeats of gradients over 0.3 × 10²¹ V/m² that passed our other checks, our DFT code's and VASP's sizes differed by over a quarter at 17 of 48 sites of Ni and 12 of 44 of Ir, against 4% of all others.", "At Ni1, Ni2 and Si, a coarser mesh of k-points may change the gradient by up to a quarter, or by 0.04 × 10²¹ V/m² where it is small."]}, "run_times": {"this_property": ["Our DFT code, r²SCAN single point with electric field gradients (12 atoms, 864 k-points): 25 s on 16 vCPUs (AMD EPYC).", "Our DFT code, r²SCAN single point with electric field gradients (12 atoms, 360 k-points): 48 s on 4 vCPUs (Intel Xeon).", "Together these used 9.9 vCPU-minutes."]}}